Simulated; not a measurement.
{"formula": "Rb2WO4", "space_group": "C2/m", "property": "surface energy and band edges", "of": {"face": "(1 0 0)", "termination": "Rb, with O at 0.93 Å beneath it as cut"}, "method": {"name": "r²SCAN on a slab, with HSE06 for the band edges that are marked so", "program": "dft", "known_error": "In our tests on ten faces, ionisation energies were on average 0.4 eV off in HSE06 and 0.8 in r²SCAN, and up to 1.1 and 1.7 too low (MgO), and seven faces' affinities 0.3 and 0.4 eV off on average, and up to 0.9 and 1.2; the surface energy is untested."}, "notes": ["The cut breaks 16.2 Rb–O (2.91 to 3.01 Å) bonds per nm², for the two new faces together.", "The slab is bare and stoichiometric. A learned potential (PET-OMat) chose its cut and starting positions, from which r²SCAN relaxed it, with its middle held. A reconstruction may have been missed.", "The values leave out spin–orbit coupling.", "The remaining notes are on the crystal's structure and ground state.", "In a wide-gap oxide of Ti, V, Nb, Ta, Mo or W, the gap in r²SCAN is typically 0 to 15% below the measured edge of absorption, by our tests."], "values": {"surface_energy_J_per_m2": 0.23, "ionisation_energy_eV": 4.95, "electron_affinity_eV": -0.27, "ionisation_energy_hse06_eV": 5.7, "electron_affinity_hse06_eV": -0.47, "tensile_surface_stress_averaged_over_directions_N_per_m": 0.1, "outer_atoms_move_out_from_slab_middle_A": {"Rb": -0.17}}, "structure": {"cell": {"a": 12.874, "b": 6.27, "c": 7.874, "beta": 115.82}, "sites": [["Rb", "4i", 0.0104, 0, 0.2368], ["Rb", "4i", 0.3444, 0, 0.2553], ["W", "4i", 0.3257, 0, 0.7774], ["O", "4i", 0.1746, 0, 0.6258], ["O", "4i", 0.4097, 0, 0.6472], ["O", "8j", 0.1421, 0.2681, 0.0782]], "relaxed_in": "r²SCAN", "starting_structure": "a measured one from the Crystallography Open Database", "slab": {"atoms": 42, "thickness_A": 17.4, "surface_cell": {"a": 6.27, "b": 7.87, "gamma": 90.0}}}, "ground_state": {"method": "r²SCAN", "program": "dft", "energy_above_hull_meV_per_atom": 0, "magnetic_order": "none"}, "run_times": {"this_property": ["The learned potential PET-OMat, first guess at the structure, which DFT may not use (14 atoms): 9 s on 4 vCPUs (AMD EPYC).", "The learned potential PET-OMat, screening and relaxations of candidate slabs, 3 runs (at most 128 atoms): from 85 s (1 face) to 16 min (16 faces) on 16 vCPUs, summing to 20 min.", "r²SCAN relaxation in a fixed cell, 8 runs (9 k-points, cell with vacuum): from 12 s (28 atoms, 4 steps) to 24 s (42 atoms, 4 steps) on 16 vCPUs (AMD EPYC), summing to 2.4 min.", "r²SCAN single point, 7 runs (cell with vacuum): from 10 s (28 atoms, 16 k-points) to 22 s (42 atoms, 16 k-points) on 16 vCPUs (AMD EPYC), summing to 1.9 min.", "r²SCAN single point, 8 runs: from 13 s (14 atoms, 4×4×4 k-mesh) to 38 s (28 atoms, 12 k-points, cell with vacuum) on 4 vCPUs (AMD EPYC), summing to 2.5 min.", "r²SCAN single point with band energies, 4 runs (42 atoms, cell with vacuum): from 26 s to 43 s (both of those: 16 k-points, bands at 13 k-points) on 16 vCPUs (AMD EPYC), summing to 2.1 min.", "r²SCAN single point with band energies, 2 runs (14 atoms, bands at 1 k-point): 8 s (3×3×3 k-mesh) and 8 s (30 k-points) on 4 vCPUs (AMD EPYC).", "HSE06 single point with band energies (14 atoms, 3×3×3 k-mesh, bands at 3 k-points): 16 s on 16 vCPUs (AMD EPYC).", "HSE06 single point, 4 runs (28 atoms, 4 k-points, cell with vacuum): 21 to 32 s each on 16 vCPUs (AMD EPYC), summing to 99 s.", "Together these used 7.8 vCPU-hours.", "These runs were for 4 cuts of its faces together."]}}